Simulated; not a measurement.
{"formula": "Ca5Te3O14", "space_group": "Cmce", "property": "surface energy and band edges", "of": {"face": "(1 1 0)", "terminations": ["O, with 2 O at 0.15 Å beneath it as cut", "O, with O at 0.19 Å and Ca at 0.41 Å beneath it as cut"]}, "method": {"name": "r²SCAN on a slab", "program": "dft"}, "notes": ["The cut breaks 14.2 Ca–O (2.26 to 2.85 Å) and 5.2 Te–O (1.90 to 1.97 Å) bonds per nm², for the two new faces together.", "The slab's two sides differ, so its energy and stress are their means, and any pair of numbers is in the order of the terminations.", "The slab is bare and stoichiometric. A learned potential (PET-OMat) chose its cut.", "The values leave out spin–orbit coupling.", "The remaining notes are on the crystal's structure and ground state.", "The gap in r²SCAN is typically 20 to 30% too narrow, by our tests."], "caution": "Some of these results are doubtful; see the notes after them.", "structure": {"cell": {"a": 10.443, "b": 10.397, "c": 10.477}, "sites": [["Ca", "4a", 0, 0, 0], ["Ca", "8e", 0.25, 0.0178, 0.25], ["Ca", "8f", 0, 0.2457, 0.7738], ["Te", "4b", 0.5, 0, 0], ["Te", "8c", 0.25, 0.25, 0], ["O", "8f", 0, 0.0552, 0.6695], ["O", "16g", 0.1272, 0.1206, 0.4367], ["O", "16g", 0.143, 0.1798, 0.1295], ["O", "16g", 0.165, 0.1317, 0.8879]], "relaxed_in": "r²SCAN", "starting_structure": "a calculated one from the Materials Project", "slab": {"atoms": 132, "thickness_A": 22.1, "surface_cell": {"a": 7.37, "b": 10.48, "gamma": 90.0}}}, "values": {"mean_surface_energy_J_per_m2": null, "ionisation_energy_eV": null, "electron_affinity_eV": null}, "ground_state": {"method": "r²SCAN", "program": "dft", "energy_above_hull_meV_per_atom": 0, "magnetic_order": "none"}, "notes_on_the_results": {"notes": ["As cut, the slab has an electric field inside, from a polar cut or from charge that passes between its sides, and it wasn't relaxed. Another termination of this face needn't have one. Such a field tilts a slab's levels, and makes its energy depend on its thickness. So its figures are unreliable, and none is given as a value."], "on_the_method": {"known_error": "None applies, since it gives no value."}}, "run_times": {"this_property": ["The learned potential PET-OMat, first guess at the structure, which DFT may not use (44 atoms): 12 s on 4 vCPUs (AMD EPYC).", "The learned potential PET-OMat, screening and relaxations of candidate slabs, 5 runs: from 3.0 min (at most 128 atoms, 1 face) to 18 min (at most 200 atoms, 8 faces) on 16 vCPUs (AMD EPYC), summing to 44 min.", "r²SCAN single point, 21 runs: from 21 s (44 atoms, 9 k-points, cell with vacuum) to 21 min (220 atoms, 24 k-points, cell with vacuum) on 16 vCPUs (AMD EPYC), summing to 83 min.", "r²SCAN single point, 4 runs (44 atoms): from 27 s (3×3×3 k-mesh) to 44 s (28 k-points) on 4 vCPUs (AMD EPYC), summing to 2.4 min.", "r²SCAN relaxation in a fixed cell, 6 runs (cell with vacuum): from 47 s (44 atoms, 9 k-points, 11 steps) to 6.0 min (132 atoms, 4 k-points, 20 steps) on 16 vCPUs (AMD EPYC), summing to 14 min.", "r²SCAN single point with band energies, 2 runs (132 atoms, 6 k-points, cell with vacuum): 2.9 min (bands at 14 k-points) and 3.7 min (bands at 17 k-points) on 16 vCPUs (AMD EPYC).", "r²SCAN single point with band energies, 2 runs (44 atoms, bands at 1 k-point): 23 s (16 k-points) and 24 s (3×3×3 k-mesh) on 4 vCPUs (AMD EPYC).", "HSE06 single point with band energies (44 atoms, 3×3×3 k-mesh, bands at 1 k-point): 36 s on 32 vCPUs (AMD EPYC).", "HSE06 single point, 2 runs (88 atoms, 4 k-points, cell with vacuum): 2.5 to 2.6 min each on 16 vCPUs (AMD EPYC).", "Together these used 41 vCPU-hours.", "These runs were for 8 cuts of its faces together."]}}